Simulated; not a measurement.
{"defect": "C in place of Si", "passivant": "H", "place": "3.5 Å into the Si from interface 1, Si(001) under Si₄O₅N₂", "stack": "Si₄O₅N₂ on Si(001)", "series": ["H beside an impurity on one Si site of Si (at Si94) in a stack of Si₄O₅N₂ on Si(001), by the impurity"], "model": "The clean cell has 236 atoms and is 11.5 × 11.5 Å in the plane. It repeats 18 Å of Si and 11 Å of amorphous Si₄O₅N₂, with no vacuum. In the plane the Si has r²SCAN's lattice constant (a = 5.444 Å). The film is one small, fully bonded network of about 2.4 g/cm³, which stands in for the glass. The channel's atoms with one, two and three bonds to O or N number 4, 4 and 1 at interface 1, and 4, 5 and 3 at interface 2. The cell is one of 48 networks that were annealed by switching bonds under a model of springs, with six H atoms on chosen sorts of site. The learned potential PET-MAD relaxed the lowest, and r²SCAN chose among eight for a low energy, a clean gap, a small field in the channel and a usual density. The cell was aged until 47 anneals and pushes with PET-MAD proposed nothing that r²SCAN put 0.01 eV lower. r²SCAN then relaxed its atoms and its period. A real interface has many local structures, and this is only one.", "method": "Plane-wave PAW DFT in our DFT code, with waves that fade out about a cutoff of 510 eV and end at 561, the one k-point (¼, ¼, ¼) and 0.01 eV of Gaussian smearing. The meta-GGA r²SCAN and the screened hybrid HSE06 each relaxed all the atoms, at a fixed lattice. The learned potential PET-MAD, which knows no charge, relaxed 46 starts of the bare defect and 78 with the passivant, and proposed their forms. Rough neutral single points, and then the relaxed states' orbitals, suggested which charges could be stable with the Fermi level between about -0.3 and 1.4 eV on HSE06's scale below. No charge past ±4 was tried, nor past ±2 in a cell that differs from the clean one only by an O atom or an added H. r²SCAN relaxed the likeliest forms, and any that were built by rule, with the charge 0, −1 or −2 when bare and +1, 0, −1, −2 or −3 with the passivant. In each charge that the bare defect or the passivated one held, it also relaxed any new form among the lowest two that another learned potential found from those forms and 32 or more distortions. For the bare and the passivated defect that search had two rounds, whose starts and forms are counted together, repeats included. The second had more and other distortions, and handed up to twice as many forms to r²SCAN. HSE06 relaxed the lowest of them, and further starts. Each charge's lowest state was then solved again with a free spin and a search for lower electronic states. A charge counts only if it stays at the defect, and its periodic images are removed by this study's own solution of Komsa and Pasquarello's model for layered dielectrics. The single points are only of the charges that HSE06 holds. So small a cell can't show a shallow level. A layer's band edges are calculated apart, in the same functional on a k-mesh, and lined up by the potential at its inner atoms. They are the bulk material's, and lack a thin layer's confinement, though a monolayer's are those of the lone sheet. A crystal's have r²SCAN's shift from spin–orbit coupling, which nothing else has, and a glass's lie in the tails of its bands. No energy has vibrations or temperature.", "known_errors": "Against 10 measured activation energies of H₂'s reaction with dangling bonds and of the H's loss, with zero-point terms, HSE06 was 0.35 eV off on average (16% of their size). That missed our marks, but beat predicting no change between like cases. The others' mean misses were: HISS 0.36 eV (17%), r²SCAN 0.39 eV (18%). At the Si and Ge of a channel, its barriers counted from H₂ in the gas were on average 0.33 eV too low (21%), and its energies to free an H atom 0.48 eV too high (18%). Some of the measured barriers count from H₂ dissolved in the oxide, which could move that first error by 0.1 eV (6%) either way. Those are all in Si, SiGe, SiC or SiO₂, and no other material's, passivant's or step's energy was checked. r²SCAN's anharmonic X–H stretches were on average 2.6% from 12 measured ones, some of them on free surfaces. That failed our check, as it did no better between like cases than predicting no change. Against 10 measured levels of dangling bonds at Si and SiC under SiO₂, HSE06 was 0.58 eV off on average (28% of the gap). That failed our check, as it did no better between like cases than predicting no change. On Si its +1/0 levels were on average 0.31 eV too low (28%), and its 0/−1 levels 0.13 eV too high (12%). On SiC those of a C adatom over a second-layer C, which may not be the measured centre, were 2.01 eV too high (62%). Against 46 measured levels of main-group defects in bulk crystals, placed in the middle of such stacks' channels, HSE06 gave a value for 43, and was 0.13 eV off on average (7% of the gap). That missed our marks, but beat predicting no change between like cases. Against 24 measured levels of transition metals placed likewise, HSE06 was 0.18 eV off on average (13% of the gap). That passed our check. Against 9 measured levels in insulators, which are less surely assigned, HSE06 gave a value for 7, and was 0.54 eV off on average (8% of the insulator's calculated gap), mostly too low. That missed our marks, but beat predicting no change between like cases. Against 36 measured valence offsets at insulators, HSE06 was 0.73 eV off on average (36% of their size), mostly too low. That missed our marks, but beat predicting no change between like cases. HSE06's isotropic hyperfine couplings were a median of 22% from 9 measured ones. That missed our marks, but beat predicting no change between like cases. A 4×4 k-mesh moved r²SCAN's formation energies of seven defects by up to 0.03 eV (about 1%) in a stack on Si that is 12 Å wide, and a Si vacancy's by 0.18 eV (about 5%) in one of 11 Å. The search for forms had one round unless the method says two, and it can miss a lower one, above all in a glass. After one round, a harder search put some charge over 0.1 eV lower in r²SCAN in 18 of 70 random defects, by 0.55 eV on average (19% of those formation energies) and up to 1.3. After two, a third round did so in 8 of 50 others, by 0.47 eV on average (23% of those formation energies) and up to 1.0. A state with fewer than two unpaired electrons had our DFT code's light search for lower electronic states, and its standard one lowered none of 180 such states. In 139 defects, VASP's r²SCAN levels on the same structures differed by 0.02 eV on average (0.8% of the first layer's HSE06 gap). In 73 cases drawn at random, a wider search from another seed found a passivated form over 0.1 eV lower in r²SCAN for 21, by up to 3.44 eV (74% of its binding energy). In 69 cases, VASP's r²SCAN binding energy on the same structures differed by 0.03 eV on average (0.5%).", "notes": ["The lone interstitial: In HSE06's charge +1 it brings the new bonds Si75–H237 and Si84–H237. In HSE06's charge −1 it brings the new bond Si75–H237.", "Bare: Other charges were tried only in r²SCAN, which gave none that HSE06 took up. This cell can't show a shallow level.", "The interstitial H that some binding energies count from isn't at the named place in every charge. In HSE06 its charge −1 lies 7.4 Å into the Si."], "conventions": "Edges, levels and orbitals count from each functional's own valence edge of Si, where that layer comes nearest to the bare defect, though a lone interstitial inside that layer counts from the edge at its own place. A built-in field makes that edge vary with depth, which moves any energy that changes the charge. A binding energy is what it takes to remove the passivant, and a reaction energy is negative where passivation gives energy off. An energy at an edge or at mid-gap has the Fermi level there in Si, and each defect in its lowest held charge. Atoms keep their numbers in the clean stack, added ones follow those, and z runs across the layers. Each near atom is at its periodic image nearest the defect, so a bond may cross the cell's edge. An IAO charge is an atom's charge in our DFT code's intrinsic atomic orbitals.", "band_edges_eV": {"HSE06": {"Si": {"valence": 0.0, "conduction": 1.13}, "amorphous Si₄O₅N₂": {"valence": -2.5, "conduction": 3.5}}, "HISS": {"Si": {"valence": 0.0, "conduction": 1.41}, "amorphous Si₄O₅N₂": {"valence": -2.83, "conduction": 4.03}}, "TASK": {"Si": {"valence": 0.0, "conduction": 1.0}, "amorphous Si₄O₅N₂": {"valence": -2.38, "conduction": 4.24}}, "r²SCAN": {"Si": {"valence": 0.0, "conduction": 0.76}, "amorphous Si₄O₅N₂": {"valence": -2.11, "conduction": 2.93}}, "G₀W₀ from HSE06, in the bulk crystal, on HSE06's scale, with no like correction to the defect's levels": {"known_error": "G₀W₀'s edges aren't shown to be better than the hybrids'. It has no vertex terms or vibrations, its gap of Si is 1.41 eV, or 26% over the 1.12 measured at room temperature, and a start from r²SCAN made seven crystals' gaps 6 to 15% narrower.", "Si": {"valence": -0.55, "conduction": 0.86}}}, "binding_energy_eV": {"against a free H atom": {"with both in charge 0": {"HSE06": 2.21, "HISS": 2.39, "r²SCAN": 2.3}, "at the valence edge": {"HSE06": 2.45, "HISS": 2.73, "r²SCAN": 2.3}, "at mid-gap": {"HSE06": 2.21, "HISS": 2.39, "r²SCAN": 2.3}, "at the conduction edge": {"HSE06": 2.25, "HISS": 2.39, "r²SCAN": 2.3}}, "against interstitial H, as found at one place 5.5 Å into the Si": {"at the valence edge, where HSE06 gives that the charge +1": {"HSE06": 0.89, "r²SCAN": 0.88}, "at mid-gap, where HSE06 gives that the charge +1": {"HSE06": 1.22, "r²SCAN": 1.26}, "at the conduction edge, where HSE06 gives that the charge −1": {"HSE06": 1.23, "r²SCAN": 1.32}}}, "reaction_energy_at_mid-gap_eV": {"exchanging atoms with H₂ molecules": {"HSE06": 0.05, "HISS": -0.13, "r²SCAN": 0.03}}, "effect on the gap of Si": {"bare, it is neutral across the gap; with the passivant, it has a deep level in the gap": ["HSE06", "HISS", "TASK"], "bare, it is neutral across the gap; with the passivant, it is neutral across the gap": ["r²SCAN"]}, "lowest_held_charges_as_the_Fermi_level_rises_through_that_gap": {"bare": {"HSE06": ["0"], "HISS": ["0"], "TASK": ["0"], "r²SCAN": ["0"]}, "passivated": {"HSE06": ["+1", "0", "−1"], "HISS": ["+1", "0", "−1"], "TASK": ["0", "−1"], "r²SCAN": ["0"]}}, "charge_transition_levels_eV": {"bare": "No deep level was found.", "passivated": {"+1/0": {"HSE06": 0.24, "HISS": 0.34, "TASK": -0.02, "r²SCAN": -0.03}, "0/−1": {"HSE06": 1.09, "HISS": 1.4, "TASK": 0.92, "r²SCAN": 0.84}}}, "agreement_of_the_functionals": {"spread_of_the_binding_energy_at_mid-gap": "0.18 eV, or 8% of HSE06's binding energy", "all_give_the_reaction_with_the_elements_one_sign": false}, "bare_at_mid-gap_in_HSE06": [{"charge": "0", "net_spin_moment_mu_B": 0, "atoms": [{"atom": "C237", "bonds_angstrom": {"Si84": 2.017, "Si104": 2.026, "Si82": 2.055, "Si102": 2.085}, "bond_angles_degrees": [107.7, 107.8, 108.8, 109.5, 110.1, 112.8], "iao_charge": -0.78}], "new_bonds_angstrom": {"Si82–C237": 2.05, "Si84–C237": 2.02, "Si102–C237": 2.09, "Si104–C237": 2.03}, "largest_move_of_a_host_atom_angstrom": {"within 5 Å": 0.37, "beyond": 0.11}, "included_correction_for_periodic_images_eV": 0.0}], "passivated_in_HSE06": [{"charge": "+1", "net_spin_moment_mu_B": 0, "atoms": [{"atom": "C237", "bonds_angstrom": {"H238": 1.109, "Si84": 1.982, "Si104": 1.983, "Si82": 2.009}, "bond_angles_degrees": [103.4, 103.5, 104.7, 113.8, 114.3, 115.3], "iao_charge": -0.79}, {"atom": "H238", "bonds_angstrom": {"C237": 1.109}, "iao_charge": 0.15}], "new_bonds_angstrom": {"Si82–C237": 2.01, "Si84–C237": 1.98, "Si104–C237": 1.98, "C237–H238": 1.11}, "largest_move_of_a_host_atom_angstrom": {"within 5 Å": 0.66, "beyond": 0.13}, "localised_orbitals": [{"eV": 0.51, "spin": "both", "filling": 0.0, "share_on_the_near_atoms": 0.62, "largest_shares": {"Si102": 0.32, "H238": 0.09, "Si114": 0.06, "Si111": 0.05}}], "included_correction_for_periodic_images_eV": 0.07}, {"charge": "0", "net_spin_moment_mu_B": 1, "atoms": [{"atom": "C237", "bonds_angstrom": {"H238": 1.115, "Si84": 1.967, "Si104": 1.975, "Si82": 1.994}, "bond_angles_degrees": [101.9, 102.0, 102.6, 114.6, 116.0, 116.4], "iao_charge": -0.81}, {"atom": "H238", "bonds_angstrom": {"C237": 1.115}, "iao_charge": 0.16}, {"atom": "Si102", "bonds_angstrom": {"Si110": 2.323, "Si111": 2.339, "Si95": 2.361}, "bond_angles_degrees": [98.5, 98.8, 129.6], "iao_charge": -0.14, "iao_charge_in_the_clean_stack": -0.08}], "new_bonds_angstrom": {"Si82–C237": 1.99, "Si84–C237": 1.97, "Si104–C237": 1.97, "C237–H238": 1.11}, "largest_move_of_a_host_atom_angstrom": {"within 5 Å": 0.36, "beyond": 0.13}, "hirshfeld_spins": {"Si102": 0.47, "C237": 0.07}, "hyperfine_couplings_MHz": [{"atom": "Si102", "isotope": "Si-29", "isotropic": -221.1, "principal_values": [-353.6, -156.5, -153.3]}, {"atom": "C237", "isotope": "C-13", "isotropic": 73.4, "principal_values": [65.2, 65.4, 89.7]}, {"atom": "Si114", "isotope": "Si-29", "isotropic": -52.1, "principal_values": [-63.0, -47.6, -45.7]}, {"atom": "H238", "isotope": "H-1", "isotropic": -25.4, "principal_values": [-45.0, -44.5, 13.5]}], "included_correction_for_periodic_images_eV": 0.0, "near_atoms_angstrom": {"C237": [0.0, 0.46, -0.32], "H238": [0.0, -0.46, 0.32], "Si84": [1.67, 0.28, -1.34], "Si104": [0.01, 1.9, 1.04], "Si82": [-1.69, 0.23, -1.35], "Si102": [0.0, -2.2, 1.62], "Si75": [1.8, -1.64, -2.82], "Si96": [3.75, 0.23, 0.01], "Si95": [-0.03, -3.75, -0.16], "Si91": [-3.77, 0.05, -0.1], "Si74": [-1.9, -1.73, -2.77], "Si112": [-1.9, 2.21, 2.43], "Si113": [1.82, 2.02, 2.7], "Si97": [-0.05, 3.95, -0.1], "Si77": [1.84, 2.06, -2.87], "Si76": [-1.94, 2.05, -2.84], "O207": [1.59, 0.64, 3.62], "Si110": [-2.11, -2.63, 2.49], "Si111": [2.11, -2.7, 2.5]}}, {"charge": "−1", "net_spin_moment_mu_B": 0, "atoms": [{"atom": "C237", "bonds_angstrom": {"H238": 1.119, "Si84": 1.944, "Si104": 1.964, "Si82": 1.969}, "bond_angles_degrees": [98.2, 100.2, 101.0, 115.5, 117.6, 118.4], "iao_charge": -0.85}, {"atom": "H238", "bonds_angstrom": {"C237": 1.119}, "iao_charge": 0.17}], "new_bonds_angstrom": {"Si82–C237": 1.97, "Si84–C237": 1.94, "Si104–C237": 1.96, "C237–H238": 1.12}, "largest_move_of_a_host_atom_angstrom": {"within 5 Å": 0.33, "beyond": 0.15}, "localised_orbitals": [{"eV": 0.83, "spin": "both", "filling": 1.0, "share_on_the_near_atoms": 0.71, "largest_shares": {"Si102": 0.32, "H238": 0.12, "Si111": 0.06, "Si110": 0.06}}], "included_correction_for_periodic_images_eV": 0.06}], "hydrogen's_vibrations_in_r²SCAN": {"charge": "0", "stretches_with_only_that_bond's_atoms_moving_per_cm": [{"bond": "C237–H238", "length_angstrom": 1.119, "with_H": {"harmonic": 2584, "anharmonic_fundamental": 2216}, "with_D": {"harmonic": 1898, "anharmonic_fundamental": 1711}}], "harmonic_modes_of_its_H_with_all_other_atoms_held_per_cm": [913, 933, 2490], "their_zero_point_energy_eV": {"H": 0.269, "D": 0.19}}, "higher_forms_with_the_passivant": {"charge +1": {"r²SCAN": [{"eV_higher": 0.16, "net_spin_moment_mu_B": 0, "new_bonds_angstrom": {"Si84–C237": 1.99, "Si102–C237": 2.04, "Si104–C237": 1.99, "C237–H238": 1.11}}, {"eV_higher": 0.4, "net_spin_moment_mu_B": 0, "new_bonds_angstrom": {"Si82–C237": 2.07, "Si84–C237": 2.03, "Si102–C237": 2.11, "Si104–C237": 1.94, "Si104–H238": 1.62, "Si113–H238": 1.64}, "broken_bonds_angstrom": {"Si104–Si113": 3.23}}, {"eV_higher": 0.5, "net_spin_moment_mu_B": 0, "new_bonds_angstrom": {"Si82–C237": 2.08, "Si84–C237": 2.03, "Si102–C237": 1.99, "Si102–H238": 1.6, "Si104–C237": 2.04, "Si110–H238": 1.68}, "broken_bonds_angstrom": {"Si102–Si110": 3.22}}, {"eV_higher": 0.64, "net_spin_moment_mu_B": 0, "new_bonds_angstrom": {"Si82–C237": 2.08, "Si84–C237": 2.04, "Si97–H238": 1.64, "Si102–C237": 2.08, "Si104–C237": 1.94, "Si104–H238": 1.62}, "broken_bonds_angstrom": {"Si97–Si104": 3.25}}, {"eV_higher": 0.71, "net_spin_moment_mu_B": 0, "new_bonds_angstrom": {"Si82–C237": 2.08, "Si84–C237": 2.03, "Si102–C237": 2.12, "Si104–C237": 1.97, "Si104–H238": 1.68, "Si112–H238": 1.6}, "broken_bonds_angstrom": {"Si104–Si112": 2.93}}, {"eV_higher": 0.78, "net_spin_moment_mu_B": 0, "new_bonds_angstrom": {"Si82–C237": 1.97, "Si82–H238": 1.63, "Si84–C237": 2.03, "Si91–H238": 1.62, "Si102–C237": 2.11, "Si104–C237": 2.04}, "broken_bonds_angstrom": {"Si82–Si91": 3.21}}]}, "charge 0": {"r²SCAN": [{"eV_higher": 0.1, "net_spin_moment_mu_B": 1, "new_bonds_angstrom": {"Si84–C237": 1.98, "Si102–C237": 2.02, "Si104–C237": 1.98, "C237–H238": 1.12}}, {"eV_higher": 0.43, "net_spin_moment_mu_B": 1, "new_bonds_angstrom": {"Si82–C237": 2.01, "Si102–C237": 2.02, "Si104–C237": 1.99, "C237–H238": 1.12}}, {"eV_higher": 1.15, "net_spin_moment_mu_B": 1, "new_bonds_angstrom": {"Si82–C237": 2.07, "Si84–C237": 2.0, "Si102–C237": 2.06, "Si104–C237": 1.94, "Si113–H238": 1.52}, "broken_bonds_angstrom": {"Si104–Si113": 3.45}}, {"eV_higher": 1.39, "net_spin_moment_mu_B": 1, "new_bonds_angstrom": {"Si82–C237": 2.06, "Si84–C237": 2.01, "Si102–C237": 2.11, "Si104–C237": 2.01, "Si112–H238": 1.54}}]}, "charge −1": {"HSE06": [{"eV_higher": 0.24, "net_spin_moment_mu_B": 0, "new_bonds_angstrom": {"Si82–C237": 1.87, "Si84–C237": 1.85, "Si102–H238": 1.48, "Si104–C237": 1.88}}], "r²SCAN": [{"eV_higher": 0.03, "net_spin_moment_mu_B": 0, "new_bonds_angstrom": {"Si84–C237": 1.97, "Si102–C237": 1.99, "Si104–C237": 1.96, "C237–H238": 1.13}}, {"eV_higher": 0.19, "net_spin_moment_mu_B": 0, "new_bonds_angstrom": {"Si82–C237": 1.87, "Si84–C237": 1.86, "Si102–H238": 1.48, "Si104–C237": 1.88}}, {"eV_higher": 0.38, "net_spin_moment_mu_B": 0, "new_bonds_angstrom": {"Si82–C237": 2.01, "Si84–C237": 1.98, "Si102–C237": 2.15, "Si102–H238": 1.55, "Si104–C237": 2.02}}, {"eV_higher": 0.46, "net_spin_moment_mu_B": 0, "new_bonds_angstrom": {"Si82–C237": 2.0, "Si102–C237": 1.99, "Si104–C237": 1.97, "C237–H238": 1.13}}, {"eV_higher": 0.85, "net_spin_moment_mu_B": 0, "new_bonds_angstrom": {"Si82–C237": 2.1, "Si82–H238": 1.6, "Si84–C237": 1.98, "Si102–C237": 2.02, "Si104–C237": 2.02}}]}}, "charges_tried_and_not_held_with_the_passivant": {"r²SCAN": {"−2": "an electron lay in the stack's own empty states, wholly or in part", "−3": "an electron lay in the stack's own empty states, wholly or in part"}}, "run_times": ["r²SCAN relaxation in our DFT code, 33 runs (236 to 237 atoms): 60 to 641 s each on 16 vCPUs (AMD EPYC, AMD EPYC 9755, AMD EPYC 9R45, Intel Xeon, Intel Xeon 6975P-C).", "search of the defect's forms with the learned potential PET-MAD, 6 runs (236 to 237 atoms): 164 to 575 s each on 16 vCPUs (AMD EPYC, Intel Xeon).", "r²SCAN single point with a search for lower states in our DFT code, 4 runs (236 to 237 atoms): 93 to 255 s each on 16 vCPUs (AMD EPYC, Intel Xeon).", "r²SCAN rough single points on the proposed forms in our DFT code, 18 runs (236 to 237 atoms): 41 to 181 s each on 16 vCPUs (AMD EPYC, Intel Xeon, Intel Xeon 6975P-C).", "r²SCAN relaxation in our DFT code, 45 runs (236 to 237 atoms): 10 to 26 s each on one H100.", "relaxations with a learned potential, and not DFT, 14 runs (236 to 237 atoms): 3 to 9 s each on one shared H100.", "r²SCAN single point with a search for lower states in our DFT code, 4 runs (236 to 237 atoms): 11 to 12 s each on one H100.", "HSE06 relaxation in our DFT code, 4 runs (236 to 237 atoms): 244 to 1,183 s each on 16 vCPUs (AMD EPYC, Intel Xeon).", "HSE06 single point with a search for lower states in our DFT code (236 atoms): 29 s on one H200.", "HSE06 relaxation in our DFT code, 5 runs (236 to 237 atoms): 14 to 21 s each on one H100.", "HSE06 single point with a search for lower states in our DFT code, 4 runs (236 to 237 atoms): 30 to 35 s each on one H100.", "HISS single point with a search for lower states in our DFT code, 4 runs (236 to 237 atoms): 44 to 53 s each on one H100.", "HISS single point with a search for lower states in our DFT code (236 atoms): 48 s on one H200.", "TASK single point with a search for lower states in our DFT code, 4 runs (236 to 237 atoms): 11 to 15 s each on one H100.", "TASK single point with a search for lower states in our DFT code (236 atoms): 90 s on 16 vCPUs (AMD EPYC).", "r²SCAN displacements of hydrogen in our DFT code (237 atoms): 1,142 s on 16 vCPUs (AMD EPYC 9755).", "HSE06 single point with a search for lower states in our DFT code, 3 runs (237 atoms): 713 to 1,080 s each on 32 vCPUs (Intel Xeon)."]}